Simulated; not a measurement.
{"formula": "Ca5Ga2Sb", "space_group": "I4/mcm", "property": "Bader charges", "method": {"name": "r²SCAN, with Bader's analysis of the density", "program": "our DFT code", "known_error": "In our tests on over 100 crystals, our DFT code's and VASP's mean charges of an element differed by 0.01 e in the median, and by about 0.3 e at most, in perchlorates, where our DFT code's match a calculation with all the electrons."}, "notes": ["A Bader charge is not an oxidation state: in a salt it's usually smaller, and in an alloy it also counts how the atoms share the space.", "Our own script averages the atoms' charges, and gives any maximum of the density on a bond between two like atoms of a non-metal or metalloid to those atoms.", "Electrons between the atoms, as in an electride, count as an atom's unless the density has a maximum there.", "The values leave out spin–orbit coupling."], "caution": "The crystal's structure or ground state is in some doubt; see the notes after the results.", "structure": {"cell": {"a": 8.065, "c": 14.413}, "sites": [["Ca", "4c", 0, 0, 0], ["Ca", "16l", 0.1753, 0.6753, 0.1379], ["Ga", "8h", 0.3872, 0.8872, 0], ["Sb", "4a", 0, 0, 0.25]], "relaxed_in": "r²SCAN", "starting_structure": "a calculated one from the Alexandria database"}, "values": {"mean_charges_e": {"Ca": 1.29, "Ga": -2.03, "Sb": -2.38}, "mean_basin_volumes_Å3": {"Ca": 17.3, "Ga": 43.5, "Sb": 60.8}}, "ground_state": {"method": "r²SCAN", "program": "our DFT code", "energy_above_hull_meV_per_atom": 10, "magnetic_order": "ferromagnetic", "kind_of_order_is_decided_in_this_method": false}, "notes_on_the_results": {"notes": ["The remaining notes are on the crystal's structure and ground state.", "The magnetic order is undecided, since the lowest states are too close to rank with confidence. DFT often gives a metal weak moments that the real one lacks, so this one's may not be real."]}, "run_times": {"this_property": ["Our DFT code, r²SCAN single point with Bader charges, 2 runs (16 atoms, 200 k-points, spin-polarised): 56 to 81 s each on 16 vCPUs (AMD EPYC)."]}}